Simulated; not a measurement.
{"title": "HBr splitting its H–Br bond, from starts over ZrBr and O, on bare monoclinic ZrO₂(-111) (after 1 HBr)", "sort": "a cation's further halogenation", "process": "chemical etching, by neutral molecules or atoms in a vacuum, with no ions, light or solvent", "equation": "*ZrBr + HBr(g) → *ZrBr–Br + H (on 1 O), where Br111 is shared with Zr98", "notation": "A star marks an atom that is bound to the rest of the solid, a dot a dangling bond, and (g) one molecule or atom in the gas. A cation is written with every halogen that touches it, shared ones included, and without its other anions, so that isn't its valence.", "surface": "bare monoclinic ZrO₂(-111). The surface had already been through *Zr + *O + HBr(g) → *Zr–Br + *O–H. Each earlier step gave the lowest such product that a search found, whatever its barrier.", "molecules": ["HBr, hydrogen bromide"], "series": [{"series": "A molecule parts over two of the surface's atoms (the etchant: HBr; the proton's relay: none; the earlier steps: 1 × HBr on one cation; the atoms to which its halves are drawn: a cation and O)", "what_changes": "the surface and its site", "here": "bare monoclinic ZrO₂(-111); Zr and O"}, {"series": "A molecule parts over two of the surface's atoms (the etchant: HBr; the proton's relay: none; the surface: bare monoclinic ZrO₂(-111); the atoms to which its halves are drawn: Zr and O; the earlier steps' gas: HBr)", "what_changes": "the number of earlier steps on that atom", "here": "1"}, {"series": "A molecule parts over two of the surface's atoms (the etchant: HX; the proton's relay: none; the surface: bare monoclinic ZrO₂(-111); the earlier steps: 1 × HX on one Zr; the atoms to which its halves are drawn: Zr and O)", "what_changes": "the halogen X", "here": "Br"}], "method": {"slab": "The slab was cut from the bulk crystal, with 3 trilayers, of which the lowest is held. Its back is bare and relaxed. For this record DFT relaxed all but the 36 held atoms of the slab's 110 (Zr₃₆HO₇₂Br), in a periodic cell of 11.97 by 12.18 Å at 114° (1.33 nm²) that is 25 Å high.", "dft": "Plane-wave PAW DFT, with a cutoff of 540 eV (around which the plane waves fade out), the Γ point alone, Gaussian smearing of 0.01 eV and a dipole correction. Each gas is one molecule in a box, at the same cutoff. Structures were converged on r²SCAN+rVV10's own forces, to 0.03 eV/Å unless a doubt says otherwise, by our optimiser, in which a learned potential only chooses the next point. Each energy is then a single point with a search for lower electronic states, magnetic ones included. The values in HSE06-D3(BJ), rev-vdW-DF2, RPBE and ωB97M-V are such single points on r²SCAN+rVV10's structures, and not those methods' own minima or saddles. RPBE has no dispersion term, so can put a state that dispersion binds, as it does a large adsorbed molecule, far too high.", "search": "Paths were searched with the potential PET-MAD (PET-MAD-S 1.6, learned from r²SCAN without spin), with D3(BJ) added. From 7 choices of reacting atoms it relaxed 95 poses with the bonds half made, tried to climb from 7 of them to saddles, and drove the bonds from 26 other starts, and found 4 paths, repeats included. The choices were of these sorts: over two bonded atoms; over two atoms that aren't bonded. 2 of the lowest paths were then tried in DFT. Each saddle has a negative curvature in DFT, and was followed down on both sides. A lower path, or another reaction altogether, may exist. Any barrier between the gas and the path's start wasn't searched for in DFT. Beside those counts, a second search from 26 new starts, with another learned potential, offered DFT no further path.", "zero_point_terms": "They are harmonic, from the vibrations of 8 atoms at and around the reacting bonds, with all the others held.", "warnings": "The optimiser's points go through the program's interface for dynamics, which can warn of a trajectory's energy whenever the search jumps to an unrelated structure. A real change of electronic state at a given structure shows against its single point, and is then listed as a doubt."}, "known_errors": ["This sort of step hasn't been checked against measurements. Where 17 saddles from the same search were set against experiments, mostly for small molecules on silicon and metals, r²SCAN+rVV10's energy from the gas was off by 0.38 eV on average (70% of their mean size), and too low in 16.", "In a random 44 steps with a whole barrier, a harder search from another seed moved that by a mean 0.04 eV (3%), and lowered no highest saddle by over 0.05 eV, but in two it found only a barrier 0.3 or 0.5 eV (5 or 48%) higher. Of eight with a partial or stray path, it lowered one by 1.05 eV (75% of those barriers' mean). Of 11 with no barrier, it gave a saddle in one. ", "Energies are electronic ones, extrapolated to no smearing, with no zero-point, thermal or entropy terms and no spin–orbit coupling. They hold for this slab and coverage, and the slab's size wasn't varied for this case.", "A surface that earlier steps prepared may not be in its lowest form. "], "doubts": ["Some of these results are doubtful; see the notes after them."], "reacting_bonds": {"mechanism_searched": "The molecule's Br goes to Zr. Its H is drawn towards O, but may end elsewhere.", "site_and_mechanism": "over two atoms that aren't bonded", "bonds_to_form": ["Zr88–Br111"], "bonds_to_break": ["Br111–H112"], "pairs_that_the_search_drew_together": ["O104–H112"]}, "outcome": "Two saddles were found on the path. The reacting atom loses a halogen on the way, so the path doesn't end in the named product.", "values": [{"quantity": "barrier, for a later part of the step, on a path to another product", "definition": "The energy of saddle 2 less that of intermediate 1. It's the path's largest rise from a minimum to a later saddle.", "eV": {"r²SCAN+rVV10": 0.32, "HSE06-D3(BJ)": 0.35, "rev-vdW-DF2": 0.34, "RPBE": 0.57, "ωB97M-V": 0.3}, "agreement": "The slab's 4 methods with dispersion span 0.05 eV, or 16% of r²SCAN+rVV10's value.", "zero_point_term_to_add_eV": {"r²SCAN+rVV10": 0.0}}, {"quantity": "saddle's energy from the gas, for a later part of the step, on a path to another product", "definition": "The energy of saddle 1 less that of the reactants apart. It's negative where the saddle lies below the gas's level. Each method takes its own largest such value, among the sound states that it calculated, so in RPBE it's from the reactants apart to saddle 2.", "eV": {"r²SCAN+rVV10": -0.43, "HSE06-D3(BJ)": -0.52, "rev-vdW-DF2": -0.37, "RPBE": 0.01, "ωB97M-V": -0.39}, "agreement": "The slab's 4 methods with dispersion agree on the sign, and span 0.15 eV, or 35% of r²SCAN+rVV10's value.", "zero_point_term_to_add_eV": {"r²SCAN+rVV10": 0.02}}, {"quantity": "reverse barrier, for a part of the step, with further reactions", "definition": "The energy of saddle 1 less that of the path's end. It's the largest such rise on the way back from the path's end. Each method takes its own largest such value, among the sound states that it calculated, so in HSE06-D3(BJ), rev-vdW-DF2 and RPBE it's from intermediate 1 to saddle 1. It isn't that of the equation as written, since other bonds have changed too (in the path's end, Zr88–Br109 parted).", "eV": {"r²SCAN+rVV10": 0.71, "HSE06-D3(BJ)": 0.79, "rev-vdW-DF2": 0.56, "RPBE": 0.55, "ωB97M-V": 0.78}, "agreement": "The slab's 4 methods with dispersion span 0.23 eV, or 32% of r²SCAN+rVV10's value.", "zero_point_term_to_add_eV": {"r²SCAN+rVV10": -0.12}}, {"quantity": "adsorption energy", "definition": "The energy of the adsorbed complex less that of the reactants apart. It's negative where the gas binds, before it reacts. Only places near the reacting sites were searched.", "eV": {"r²SCAN+rVV10": -0.73, "HSE06-D3(BJ)": -0.78, "rev-vdW-DF2": -0.64, "RPBE": -0.18, "ωB97M-V": -0.58}, "agreement": "The slab's 4 methods with dispersion agree on the sign, and span 0.20 eV, or 27% of r²SCAN+rVV10's value. RPBE, without dispersion, has the same sign as r²SCAN+rVV10.", "zero_point_term_to_add_eV": {"r²SCAN+rVV10": 0.02}}, {"quantity": "reaction energy, with further reactions", "definition": "The energy of the path's end less that of the reactants apart. It's negative where the step releases energy. The product is the minimum in which this path ends, and may not be the lowest. It isn't that of the equation as written, since other bonds have changed too (in the path's end, Zr88–Br109 parted).", "eV": {"r²SCAN+rVV10": -1.13, "HSE06-D3(BJ)": -1.26, "rev-vdW-DF2": -0.91, "RPBE": -0.4, "ωB97M-V": -1.17}, "agreement": "The slab's 4 methods with dispersion agree on the sign, and span 0.35 eV, or 31% of r²SCAN+rVV10's value. RPBE, without dispersion, has the same sign as r²SCAN+rVV10.", "zero_point_term_to_add_eV": {"r²SCAN+rVV10": 0.14}}], "states": {"about": "All of these are r²SCAN+rVV10's, unless a key names another method. An atom's number is its place in the cell, and a bonded neighbour is any atom within about 1.3 times the sum of the covalent radii, which at a saddle can be a mere contact. Energies count from the surface before the step, with any arriving gas far away. An imaginary wavenumber is from DFT's curvature along a direction that the optimiser's model gave, so its size is a lower limit. Stiff vibrations are the harmonic ones above 1300 cm⁻¹, of the atoms around the reacting bonds alone. A slab's gap and edges are those of the whole thin slab at its k-points, surface states and underside included, so they aren't the material's own. Where a molecule has no bound empty level, its LUMO is a state of its box. The dipole is the whole cell's, and is positive where its positive end is on top.", "in_order": [{"state": "the surface before the step", "is": "a minimum", "bonded_neighbours_Å": {"Zr88": "O96 2.08, O77 2.12, O79 2.16, O101 2.18, O86 2.21, O67 2.22, Br109 2.74", "O104": "Zr92 2.03, Zr83 2.12, Zr98 2.25"}, "bader_charges_e": {"Zr88": 2.62, "O104": -1.31}, "gap_eV": {"r²SCAN+rVV10": 3.74, "HSE06-D3(BJ)": 4.67}, "band_edges_from_the_vacuum_eV": {"r²SCAN+rVV10": {"highest_filled": -6.62, "lowest_empty": -2.88}, "HSE06-D3(BJ)": {"highest_filled": -7.15, "lowest_empty": -2.48}}, "dipole_e_Å": -0.11}, {"state": "the arriving gas", "is": "a molecule of HBr", "lengths_Å": {"Br111–H112": 1.42}, "stiff_vibrations_per_cm": [2637], "bonded_neighbours_Å": {"Br111": "H112 1.42", "H112": "Br111 1.42"}, "bader_charges_e": {"Br111": -0.13, "H112": 0.13}, "homo_lumo_gap_eV": {"r²SCAN+rVV10": 6.8, "HSE06-D3(BJ)": 7.31}}, {"state": "the adsorbed complex", "is": "a minimum off the path, the lowest that was found with the gas whole, which may lie at another site", "energy_eV": -0.73, "lengths_Å": {"Br111–H112": 1.55, "Br111–Zr93": 2.93, "H112–Br109": 1.89}, "stiff_vibrations_per_cm": [1465], "bonded_neighbours_Å": {"Zr93": "O86 2.07, O72 2.08, O105 2.12, O96 2.21, O81 2.24, O100 2.27, Br111 2.93", "Br109": "Zr88 2.82", "Br111": "H112 1.55, Zr93 2.93", "H112": "Br111 1.55"}, "bader_charges_e": {"Zr93": 2.65, "Br109": -0.6, "Br111": -0.38, "H112": 0.27, "sum over the atoms from the gas": -0.11}, "gap_eV": {"r²SCAN+rVV10": 4.07, "HSE06-D3(BJ)": 4.99}, "dipole_e_Å": -0.16, "other_bonds_since_the_reactants": "Zr93–Br111 formed"}, {"state": "the path's start", "is": "a minimum", "energy_eV": -0.63, "lengths_Å": {"Zr88–Br111": 4.51, "Br111–H112": 1.51, "O104–H112": 3.69}, "other_bonds_since_the_reactants": "Zr98–Br111 formed, and Zr98–Br109 parted"}, {"state": "saddle 1", "is": "a saddle", "energy_eV": -0.43, "lengths_Å": {"Zr88–Br111": 4.76, "Br111–H112": 1.44, "O104–H112": 2.04}, "angles_deg": {"H112–Br111–Zr88": 71}, "imaginary_wavenumber_per_cm": 236, "stiff_vibrations_per_cm": [2444], "bonded_neighbours_Å": {"Zr88": "O96 2.12, O77 2.14, O79 2.14, O86 2.16, O101 2.17, O67 2.28, Br109 2.69", "O104": "Zr92 2.07, Zr83 2.12, Zr98 2.35", "Br111": "H112 1.44, Zr98 3.09", "H112": "Br111 1.44"}, "bader_charges_e": {"Zr88": 2.62, "O104": -1.33, "Br111": -0.19, "H112": 0.21, "sum over the atoms from the gas": 0.02}, "gap_eV": {"r²SCAN+rVV10": 3.68, "HSE06-D3(BJ)": 4.58}, "dipole_e_Å": -0.21, "other_bonds_since_the_reactants": "Zr98–Br111 formed, and Zr98–Br109 parted"}, {"state": "intermediate 1", "is": "a minimum", "energy_eV": -1.11, "lengths_Å": {"Zr88–Br111": 4.32, "Br111–H112": 2.07, "O104–H112": 0.99}, "stiff_vibrations_per_cm": [3110], "bonded_neighbours_Å": {"Zr88": "O96 2.12, O86 2.16, O77 2.17, O79 2.17, O101 2.18, O67 2.28, Br109 2.67", "O104": "H112 0.99, Zr92 2.10, Zr83 2.19", "Br111": "Zr98 2.68", "H112": "O104 0.99"}, "bader_charges_e": {"Zr88": 2.62, "O104": -1.33, "Br111": -0.66, "H112": 0.6, "sum over the atoms from the gas": -0.06}, "gap_eV": {"r²SCAN+rVV10": 3.23, "HSE06-D3(BJ)": 4.09}, "dipole_e_Å": -0.64, "other_bonds_since_the_reactants": "Zr98–Br111 formed, and Zr98–O104 and Zr98–Br109 parted"}, {"state": "saddle 2", "is": "a saddle", "energy_eV": -0.79, "lengths_Å": {"Zr88–Br111": 3.32, "Br111–H112": 2.09, "O104–H112": 0.98}, "angles_deg": {"H112–Br111–Zr88": 103}, "imaginary_wavenumber_per_cm": 28, "stiff_vibrations_per_cm": [3321], "bonded_neighbours_Å": {"Zr88": "O96 2.10, O101 2.13, O86 2.17, O79 2.19, O77 2.23, O67 2.24, Br109 3.01, Br111 3.32", "O104": "H112 0.98, Zr92 2.06, Zr83 2.22", "Br111": "Zr98 2.77, Zr88 3.32", "H112": "O104 0.98"}, "bader_charges_e": {"Zr88": 2.64, "O104": -1.32, "Br111": -0.68, "H112": 0.6, "sum over the atoms from the gas": -0.07}, "gap_eV": {"r²SCAN+rVV10": 3.22, "HSE06-D3(BJ)": 4.09}, "dipole_e_Å": -0.42, "other_bonds_since_the_reactants": "Zr91–Br109 and Zr98–Br111 formed, and Zr98–O104 and Zr98–Br109 parted"}, {"state": "the path's end", "is": "a minimum", "energy_eV": -1.13, "lengths_Å": {"Zr88–Br111": 2.76, "Br111–H112": 2.65, "O104–H112": 0.97}, "stiff_vibrations_per_cm": [3736], "bonded_neighbours_Å": {"Zr88": "O96 2.09, O101 2.13, O79 2.17, O67 2.17, O86 2.19, O77 2.20, Br111 2.76", "O104": "H112 0.97, Zr92 2.19, Zr83 2.30, Zr98 2.57", "Br111": "Zr88 2.76, Zr98 3.20", "H112": "O104 0.97"}, "bader_charges_e": {"Zr88": 2.63, "O104": -1.34, "Br111": -0.69, "H112": 0.62, "sum over the atoms from the gas": -0.08}, "gap_eV": {"r²SCAN+rVV10": 3.15, "HSE06-D3(BJ)": 4.01}, "dipole_e_Å": -0.42, "other_bonds_since_the_reactants": "Zr91–Br109 and Zr98–Br111 formed, and Zr88–Br109 and Zr98–Br109 parted"}]}, "structures": {"about": "Positions in Å of the reacting groups and the atoms that hold them, with the vacuum along +z. The minima and saddles are r²SCAN+rVV10's. The slab is periodic in its plane, so two bonded atoms may be printed a cell apart.", "the path's start": "O67 1.66 5.68 11.29; O77 3.23 7.31 12.72; O79 2.43 3.74 12.88; Zr83 2.11 9.22 13.37; O86 0.86 7.55 13.62; Zr88 2.04 5.75 13.49; Zr92 5.19 10.72 13.65; O96 0.03 5.15 13.57; Zr98 5.15 7.25 14.00; O101 4.04 5.30 14.16; O104 3.99 9.20 14.30; Br109 1.58 5.53 16.24; Br111 4.52 7.29 16.93; H112 3.23 6.53 16.72", "saddle 1": "O67 1.66 5.68 11.28; O77 3.24 7.33 12.73; O79 2.43 3.74 12.89; Zr83 2.11 9.22 13.36; O86 0.85 7.55 13.60; Zr88 2.04 5.75 13.52; Zr92 5.19 10.73 13.65; O96 0.02 5.14 13.52; Zr98 5.16 7.23 13.97; O101 4.08 5.30 14.14; O104 3.97 9.22 14.36; Br109 1.62 5.52 16.17; Br111 4.66 7.72 16.98; H112 3.89 8.74 16.34", "saddle 2": "O67 1.68 5.71 11.39; O77 3.27 7.50 12.79; O79 2.40 3.71 12.89; Zr83 2.03 9.27 13.39; O86 0.87 7.54 13.65; Zr88 2.11 5.77 13.58; Zr92 5.20 10.85 13.60; O96 0.11 5.18 13.86; Zr98 5.22 7.12 13.99; O101 4.18 5.30 13.78; O104 3.79 9.78 14.65; Br109 2.65 4.11 16.03; Br111 3.52 7.29 16.17; H112 3.83 9.23 15.46", "the path's end": "O67 1.68 5.70 11.33; O77 3.28 7.50 12.71; O79 2.41 3.74 12.96; Zr83 2.03 9.25 13.31; O86 0.80 7.60 13.33; Zr88 2.07 5.83 13.46; Zr92 5.24 10.81 13.61; O96 0.12 5.24 13.94; Zr98 5.14 7.17 13.97; O101 4.11 5.33 13.85; O104 3.94 9.36 14.59; Br109 4.80 3.46 16.45; Br111 2.63 6.90 15.94; H112 3.63 9.32 15.51"}, "notes_on_the_results": {"doubts": ["By the path's end, Zr88–Br109 parted too. The search didn't ask for that, and the energies include it.", "One of the potential's lowest adsorbed complexes reacted as DFT relaxed it, by this step or another, so there may be a way with no barrier.", "By the path's start Br109 has already moved by over 1 Å, with Zr98–Br109 parted. No saddle was located for that, and one may lie higher."]}, "run_times": ["search for the lowest product with the learned potential PET-MAD and D3(BJ), 2 runs (110 to 112 atoms): 474 to 498 s each on 16 vCPUs (AMD EPYC).", "r²SCAN+rVV10 relaxation, with the learned potential PET-MAD choosing the steps, 9 runs (108 to 112 atoms): 46 to 123 s each on 16 vCPUs (AMD EPYC, AMD EPYC 9755, Intel Xeon).", "r²SCAN+rVV10 single point, with a search for lower electronic states, 14 runs (108 to 112 atoms): 80 to 288 s each on 16 vCPUs (AMD EPYC, Intel Xeon).", "r²SCAN+rVV10 relaxation of a molecule in the DFT code, with the learned potential PET-MAD choosing the steps (2 atoms): 13 s on 8 vCPUs (AMD EPYC).", "r²SCAN+rVV10 single point of a molecule in the DFT code, with a search for lower electronic states (2 atoms): 16 s on 8 vCPUs (AMD EPYC).", "relaxations with the learned potential PET-MAD and D3(BJ) (110 atoms): 253 s on 8 vCPUs (AMD EPYC).", "search for the step's paths with the learned potential PET-MAD and D3(BJ) (112 atoms): 6,478 s on 16 vCPUs (AMD EPYC).", "starts for a second search with the learned potential PET-MAD and D3(BJ) (112 atoms): 353 s on 8 vCPUs (AMD EPYC).", "searches for saddles and their ends with a learned potential, and not DFT (112 atoms): 100 s on one shared H100.", "r²SCAN+rVV10 search for saddles and their ends in the DFT code, with the learned potential PET-MAD choosing the steps, 3 runs (112 atoms): 399 to 729 s each on 16 vCPUs (AMD EPYC).", "rev-vdW-DF2 single point of a molecule in the DFT code, with a search for lower electronic states (2 atoms): 11 s on 8 vCPUs (AMD EPYC).", "RPBE single point of a molecule in the DFT code, with a search for lower electronic states (2 atoms): 6 s on 8 vCPUs (AMD EPYC).", "HSE06-D3(BJ) single point of a molecule in the DFT code, with a search for lower electronic states (2 atoms): 13 s on 8 vCPUs (AMD EPYC).", "ωB97M-V single point of a molecule in the DFT code, with a search for lower electronic states (2 atoms): 33 s on 8 vCPUs (AMD EPYC).", "rev-vdW-DF2 single point, with a search for lower electronic states (110 atoms): 145 s on 16 vCPUs (Intel Xeon Platinum 8259CL).", "RPBE single point, with a search for lower electronic states (110 atoms): 60 s on 16 vCPUs (AMD EPYC 9755).", "HSE06-D3(BJ) single point, with a search for lower electronic states (110 atoms): 630 s on 16 vCPUs (AMD EPYC 9755).", "ωB97M-V single point, with a search for lower electronic states (110 atoms): 1,854 s on 16 vCPUs (Intel Xeon).", "rev-vdW-DF2 single points on 5 structures in the DFT code, with a search for lower electronic states (112 atoms): 216 s on 16 vCPUs (AMD EPYC).", "RPBE single points on 5 structures in the DFT code, with a search for lower electronic states (112 atoms): 178 s on 16 vCPUs (AMD EPYC).", "HSE06-D3(BJ) single points on 5 structures in the DFT code, with a search for lower electronic states (112 atoms): 1,759 s on 16 vCPUs (AMD EPYC).", "ωB97M-V single points on 5 structures in the DFT code, with a search for lower electronic states (112 atoms): 8,328 s on 16 vCPUs (AMD EPYC).", "r²SCAN+rVV10 force constants by finite differences in the DFT code, 6 runs (110 to 112 atoms): 513 to 738 s each on 16 vCPUs (AMD EPYC 9755).", "r²SCAN+rVV10 force constants by finite differences in the DFT code (2 atoms): 20 s on 8 vCPUs (AMD EPYC)."]}